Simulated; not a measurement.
{"formula": "Li2SiF6", "space_group": "P321", "property": "piezoelectric response", "method": {"name": "r²SCAN, from the Berry phases and stresses of strained cells, the Born charges and the vibrations at Γ, at 0 K", "program": "dft", "known_error": "In our tests of r²SCAN on three crystals like wurtzite, d₃₃ was 2 to 20% from the measured one, and a soft crystal's coefficients, or those whose electrons' and atoms' parts largely cancel, can be much further off."}, "notes": ["The coefficients are the independent ones of one domain, in Voigt's notation, with x along a and y in the plane of a and b. e is for a held strain, and d for a free crystal. Both change sign in the inverted crystal.", "The remaining notes are on the crystal's structure and ground state.", "The gap of a halide in r²SCAN is typically 25 to 35% too narrow, by our tests."], "caution": "Some of these results are doubtful; see the notes after them.", "structure": {"cell": {"a": 8.164, "c": 4.505}, "sites": [["Li", "3e", 0.3681, 0, 0], ["Li", "3f", 0.7028, 0, 0.5], ["Si", "1a", 0, 0, 0], ["Si", "2d", "1/3", "2/3", 0.5114], ["F", "6g", 0.0943, 0.197, 0.7869], ["F", "6g", 0.1372, 0.5823, 0.7261], ["F", "6g", 0.2261, 0.4697, 0.2972]], "relaxed_in": "r²SCAN", "starting_structure": "a calculated one from the Materials Project"}, "values": {"largest_longitudinal_e_C_per_m2": 0.08, "largest_longitudinal_d_pC_per_N": 1.1, "largest_shear_d_pC_per_N": 3.9, "size_of_hydrostatic_d_pC_per_N": 0.0, "largest_longitudinal_g_mV_m_per_N": 20.8, "largest_thickness_coupling_k2_percent": 0.1, "largest_shear_thickness_coupling_k2_percent": 0.5, "largest_clamped_film_e31f_C_per_m2": 0.16, "largest_harvesting_figure_GPa": 0.48, "e_C_per_m2": {"e11": 0.08, "e14": 0.09}, "d_pC_per_N": {"d11": 1.1, "d14": 3.5}, "elastic_constants_GPa": {"C11": 109, "C12": 37.1, "C13": 27.6, "C33": 83.0, "C44": 25.9, "C14": -1.1}}, "ground_state": {"method": "r²SCAN", "program": "dft", "energy_above_hull_meV_per_atom": 0, "magnetic_order": "none"}, "notes_on_the_results": {"notes": ["The longitudinal e is largest in size along a, at +0.08 C/m². Of that, 0.00 comes from the electrons with the atoms held, and +0.08 from the atoms' shifts, to which the vibration at 371 cm⁻¹ (76% Li and 23% F, by kinetic energy) gives +0.08.", "A plate's most nearly longitudinal thickness vibration has a coupling k² of up to 0.1%, with the plate's normal along a. Along it, the static permittivity with the cell held is 6.1, and the stiffness against stretching is 109 GPa. A shear thickness vibration's k² is up to 0.5%, with the normal along (x, y, z) = (0.00, 0.88, 0.47). Its motion is along (x, y, z) = (1.00, 0.00, 0.00), with an e of 0.10 C/m² in size and a stiffness at zero field of 32.8 GPa. The static permittivity along that normal is 6.1.", "In a film that its substrate holds in the plane, the transverse coefficient e₃₁,f, which is the charge on its faces for a stretch in the plane, is up to 0.16 C/m² in size, with the film's normal along a. With that normal, e₃₁,f is −0.16 C/m² for a stretch along (x, y, z) = (0.00, 0.84, −0.53), against +0.04 for one across that. Of the −0.16, −0.02 comes from the electrons with the atoms held, and −0.14 from the atoms' shifts, to which the vibration at 371 cm⁻¹ (76% Li and 23% F, by kinetic energy) gives −0.20. The harvesting figure e₃₁,f²/ε is up to 0.48 GPa, with the normal along a, where the film's relative permittivity is 6.2.", "In size, the largest longitudinal d is 1.1 pC/N, along a. The largest voltage coefficient g of a plate with electrodes on its faces, which is d over the free crystal's permittivity, both along its normal, is 20.8 mV m/N, along a. The largest shear coefficient of any cut is 3.9 pC/N in size, with the field along (x, y, z) = (0.00, −0.96, 0.28), and the shear in the plane normal to the field. The crystal isn't polar, so an equal pressure on all sides gives no polarisation.", "No total e here reaches 0.1 C/m², and two programs' values can differ by 0.02 C/m², so e and the figures that follow from it are rough."]}, "run_times": {"this_property": ["r²SCAN DFPT Γ-point phonons, permittivity and Born charges with their ground state (27 atoms, 36 k-points, further k-points of its own for the field's response): 52 s on 16 vCPUs (AMD EPYC).", "r²SCAN single point with Berry-phase polarisation, 5 runs (27 atoms, 54 k-points): 17 to 23 s each on 4 vCPUs, summing to 96 s.", "Together these used 20 vCPU-minutes."]}}